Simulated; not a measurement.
{"formula": "K2AcNpO6", "space_group": "P2_1/c", "property": "spin–orbit splittings at the band edges", "method": {"name": "r²SCAN with spin–orbit coupling", "program": "dft", "known_error": "In our tests on 11 semiconductors with no atom heavier than tellurium, r²SCAN's split-off energies were typically 5% under the measured ones (in Carrier and Wei, arXiv:cond-mat/0403409), while its gaps are usually too narrow, and its spin splittings have had only one test against measurement (Sakano et al., arXiv:1205.3005)."}, "notes": ["The bands, and so the gap, were made self-consistent with spin–orbit coupling, with no atom moved.", "The crystal has an inversion, which with time reversal keeps every level twofold, so no band's spins are split.", "Coordinates of k are in the reciprocal axes of the conventional cell.", "The remaining notes are on the crystal's structure and ground state.", "Where empty 5f levels set the gap, that in r²SCAN can be far narrower than a hybrid functional's, and we haven't tested it against measurement.", "With spin–orbit coupling a gap in r²SCAN is usually too narrow, so it needn't be nearer the real one than the gap without."], "caution": "Some of these results are doubtful; see the notes after them.", "structure": {"cell": {"a": 6.25, "b": 6.258, "c": 10.816, "beta": 125.13}, "sites": [["K", "4e", 0.2542, 0.0201, 0.7504], ["Ac", "2a", 0, 0, 0], ["Np", "2d", 0.5, 0, 0.5], ["O", "4e", 0.2148, 0.013, 0.2762], ["O", "4e", 0.2759, 0.6935, 0.0307], ["O", "4e", 0.3423, 0.2435, 0.033]], "relaxed_in": "r²SCAN", "starting_structure": "a calculated one from the Alexandria database"}, "values": {"r²SCAN_gap_without_the_coupling_eV": 1.3, "r²SCAN_gap_with_the_coupling_eV": 0.82, "valence_top_at": "Γ", "conduction_bottom_at": "zone-boundary point k = (0.5, 0, 0)", "valence_spin_splitting_meV": 0, "valence_spin_splitting_coefficient_α_eV_Å": 0, "conduction_spin_splitting_meV": 0, "conduction_spin_splitting_coefficient_α_eV_Å": 0}, "ground_state": {"method": "r²SCAN", "program": "dft", "energy_above_hull_meV_per_atom": 27, "magnetic_order": "none"}, "notes_on_the_results": {"notes": ["Without the coupling, the valence edge at Γ has three levels within 53 meV. With it, the second pair of levels there lies 51 meV lower than the first, and the third 267 meV lower. The closest fit to one threefold level has a split-off energy of 239 meV. That doesn't count as a value, since without the coupling another level lies only 145 meV beyond them, and may be among those pairs.", "Without the coupling, the conduction edge isn't a threefold level that lies clear of the other bands, so it gets no split-off energy."]}, "run_times": {"this_property": ["r²SCAN+SOC single point with band energies (20 atoms, 36 k-points, with a search for the band edges over many further k-points): 18 min on 16 vCPUs (Intel Xeon)."]}}